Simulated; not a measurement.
{"formula": "TiNbTe4", "space_group": "C2/m", "property": "optical response and colour of a metal", "method": {"name": "r²SCAN+rVV10", "program": "dft", "known_error": "In our tests on 21 metals, its reflectance near 633 nm missed the measured one by 4 percentage points in the median, but by 19 to 28 in copper, TiN and AuAl₂, and in an earlier test by 38 in VN."}, "notes": ["The spectrum is that of independent particles, without local fields or spin–orbit coupling. The free electrons' damping isn't calculated, but taken as 0.1 eV. The transitions between bands are smeared by 0.1 eV, and their lifetimes, which would smooth peaks and dips, are left out.", "A reflectance is a flat surface's at normal incidence, and the colour is that of its mirror reflection in daylight. They and ε are means over polarisations. The film is free-standing and has that mean ε, and the sunlight is AM1.5G. The sphere is far smaller than the wavelength, and a value for a range is a mean over photon energy. The dip is the lowest clear local minimum from 390 to 750 nm, and its place is only rough.", "Local fields would change ε most for light polarised perpendicular to its layers.", "The lowest plasmon is taken as the first energy at which ε₁ rises through zero with an ε₂ under 2, or under 5 if that zero is sharp. The strongest peak of energy loss can lie far higher. Over 8 eV ε₁ often grazes zero, so the plasmon can be many eV wide, and another zero could have counted. Its energy hasn't been tested against measurement."], "structure": {"cell": {"a": 15.003, "b": 3.735, "c": 6.47, "beta": 115.59}, "sites": [["Ti", "2a", 0, 0, 0], ["Nb", "2d", 0, 0.5, 0.5], ["Te", "4i", 0.1307, 0, 0.8018], ["Te", "4i", 0.3707, 0, 0.7078]], "relaxed_in": "r²SCAN+rVV10", "starting_structure": "a guess, made by putting other elements into a structure that a learned potential had relaxed, and scaling its cell"}, "values": {"unscreened_plasma_energy_of_free_electrons_eV": 3.29, "least_unscreened_plasma_energy_over_polarisations_eV": 1.64, "polarisation_of_plasmon_and_onset": "in the direction in which the crystal conducts best", "lowest_plasmon_eV": 17.93, "interband_onset_eV": null, "reflectance_percent": {"450 nm": 34, "550 nm": 35, "633 nm": 35, "650 nm": 37}, "permittivity_at_633_nm": {"ε1": 4.2, "ε2": 7.0}, "dip_in_reflectance": {"wavelength_nm": 600, "reflectance_percent": 32}, "interband_ε2": {"0.5 eV": 33, "0.75 eV": 22, "1 eV": 18, "1.25 eV": 13, "1.5 eV": 11, "2 eV": 6.8, "3 eV": 8.9, "5 eV": 7.5}, "colour_CIELAB": {"L*": 65, "a*": -2, "b*": 0, "C*": 2}, "sunlight_absorbed_by_an_opaque_piece_percent": 56, "daylight_through_a_10_nm_film_percent": 46, "width_of_hyperbolic_range_eV": 0.0, "absorption_of_a_small_sphere_in_water_um2_per_um3": {"400 to 700 nm": 15, "700 to 1350 nm": 7.2}, "mean_interband_ε2_from_800_to_2500_nm": 19}, "ground_state": {"method": "r²SCAN+rVV10", "program": "dft", "energy_above_hull_meV_per_atom": 27, "magnetic_order": "none"}, "notes_on_the_results": {"notes": ["The free electrons' plasma energy is 3.29 eV (4.1 along c, 3.6 along b and 1.6 perpendicular to the bc plane). The plasmon is given for light polarised in the direction in which the crystal conducts best. That polarisation's ε₁ first rises through zero at 1.93 eV, but with an ε₂ of 7.1 that is too damped to count as a plasmon. The lowest zero that is sharp, or has little loss, is the plasmon at 17.93 eV.", "Up to 8 eV, the mean ε₂ of the transitions between bands has a local peak of 13 at 3.4 eV. For light polarised in the direction in which the crystal conducts best, the ε₂ of the transitions between bands is already over 1 at 0.3 eV, the lowest energy that is looked at, so no onset is given. A clear window, in which it stays under 1 just above the plasmon, is looked for only where the plasmon lies under 5 eV.", "Between 0.5 and 5 eV, a small sphere of it in water absorbs with its most prominent peak at 1.88 eV, where its cross-section for each volume is 17 μm² per μm³ and ε is −1.0 + 7.4i for the polarisation that absorbs most. By 5 eV that cross-section has risen further, to 65. The sphere's plasmon needs ε₁ near −3.5 and a small ε₂.", "From 4.96 eV to 6.39 eV, ε₁ is negative for one polarisation and positive for another, and that is the widest of several such stretches. But to count as hyperbolic it has to be larger in size than ε₂ in both, and no such range is 0.05 eV wide. Within that stretch it comes nearest at 5.95 eV, where ε is −1.2 + 5.6i at 8° from c and 1.7 + 7.8i nearly perpendicular to the bc plane."]}, "run_times": {"this_property": ["r²SCAN+rVV10 single point with independent-particle optics (6 atoms, 384 k-points, 102 bands, k·p interpolation between the k-points): 1.9 min on 4 vCPUs (Intel Xeon)."]}}